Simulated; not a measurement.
{"formula": "PtS6Br2", "space_group": "P-1", "property": "band gap", "method": {"name": "HSE06, without phonons or spin–orbit coupling, but for the values that name the coupling", "program": "dft", "known_error": "In our tests on nine compounds of Pd, Pt or Ir without moments, none an oxide, fluoride or chloride, HSE06 missed the measured gap by 0.3 eV on average, either way."}, "notes": ["The change that spin–orbit coupling makes to the gap is from HSE06 made self-consistent with it.", "Coordinates of k are in the reciprocal axes of the conventional cell."], "structure": {"cell": {"a": 4.337, "b": 7.234, "c": 7.756, "alpha": 63.79, "beta": 84.78, "gamma": 81.59}, "sites": [["Pt", "1a", 0, 0, 0], ["S", "2i", 0.0544, 0.513, 0.737], ["S", "2i", 0.1418, 0.2343, 0.4912], ["S", "2i", 0.1415, 0.7299, 0.2847], ["Br", "2i", 0.3933, 0.823, 0.858]], "relaxed_in": "r²SCAN+rVV10", "starting_structure": "a calculated one from the Open Quantum Materials Database"}, "values": {"band_gap_eV": 2.4, "gap_type": "direct", "valence_top_at": "zone-boundary point k = (0.5, 0.5, 0.5)", "conduction_bottom_at": "zone-boundary point k = (0.5, 0.5, 0.5)", "least_direct_gap_eV": 2.4, "band_gap_with_spin_orbit_eV": 2.38, "least_direct_gap_with_spin_orbit_eV": 2.38}, "ground_state": {"method": "r²SCAN+rVV10", "program": "dft", "energy_above_hull_meV_per_atom": 51, "band_gap_eV": 1.56, "band_gap_with_spin_orbit_eV": 1.53, "magnetic_order": "none"}, "run_times": {"this_property": ["HSE06 single point with band energies, 2 runs (9 atoms): 11 s (48 k-points, bands at 5 k-points) and 18 s (24 k-points, bands at 1 k-point) on 16 vCPUs.", "HSE06+SOC single point with band energies (9 atoms, 24 k-points, bands at 1 k-point): 1.7 min on 16 vCPUs (Intel Xeon).", "Together these used 35 vCPU-minutes."]}}